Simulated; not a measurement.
{"formula": "Cr3GaCN", "space_group": "P-3m1", "property": "a calculation that gave no result", "of": {"calculation": "magnetocrystalline anisotropy", "settings": {"functional": "r2SCAN", "self-consistent": false}}, "method": {"name": "magnetocrystalline anisotropy, for the crystal as relaxed in r²SCAN", "program": "dft"}, "notes": ["The remaining notes are on the crystal's structure and ground state.", "r²SCAN can give a metal moments that are too large, or that the real one lacks, and can choose the wrong order."], "caution": "The crystal's structure or ground state is in some doubt; see the notes after the results.", "structure": {"cell": {"a": 2.905, "c": 17.666}, "sites": [["Cr", "1a", 0, 0, 0], ["Cr", "1b", 0, 0, 0.5], ["Cr", "2d", "1/3", "2/3", 0.1301], ["Cr", "2d", "1/3", "2/3", 0.3661], ["Ga", "2c", 0, 0, 0.2468], ["C", "2d", "1/3", "2/3", 0.93], ["N", "2d", "1/3", "2/3", 0.5694]], "relaxed_in": "r²SCAN", "starting_structure": "a calculated one from the Open Quantum Materials Database"}, "ground_state": {"method": "r²SCAN", "program": "dft", "energy_above_hull_meV_per_atom": 36, "magnetic_order": "antiferromagnetic"}, "notes_on_the_results": {"notes": ["The anisotropy is not settled, since the spins' response to spin–orbit coupling comes out unstable. An unstable response may be the method's fault, or the calculated collinear order may be no minimum.", "The remaining notes are on the crystal's structure and ground state.", "In its magnetic order, a distortion strains the crystal by up to 2.1% and shifts atoms by up to 0.10 Å, which is averaged out in the structure that is given."]}, "run_times": {"this_calculation": ["r²SCAN single point with force-theorem magnetic anisotropy, stopped by an error, 3 runs (24 atoms, 176 k-points, spin-polarised): 72 s to 2.8 min each on 16 vCPUs, summing to 5.6 min."]}}